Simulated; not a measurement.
{"formula": "Ti2Mn3Al", "space_group": "P4/mmm", "property": "Bader charges", "method": {"name": "r²SCAN, with Bader's analysis of the density", "program": "our DFT code", "known_error": "In our tests on over 100 crystals, our DFT code's and VASP's mean charges of an element differed by 0.01 e in the median, and by about 0.3 e at most, in perchlorates, where our DFT code's match a calculation with all the electrons."}, "notes": ["Sites are numbered by element in the order of the structure's list, and are given only where an element's atoms differ by 0.05 e or more.", "A Bader charge is not an oxidation state: in a salt it's usually smaller, and in an alloy it also counts how the atoms share the space.", "Our own script averages the atoms' charges, and gives any maximum of the density on a bond between two like atoms of a non-metal or metalloid to those atoms.", "Electrons between the atoms, as in an electride, count as an atom's unless the density has a maximum there.", "The remaining notes are on the crystal's structure and ground state.", "r²SCAN can give a metal moments that are too large, or that the real one lacks, and can choose the wrong order.", "r²SCAN's large moments on Mn made several metals' volumes over 5% too large in our tests."], "values": {"mean_charges_e": {"Ti": 1.04, "Mn": -0.81, "Al": 0.36}, "charges_of_unlike_sites_e": {"Mn1": -0.92, "Mn2": -0.76}, "mean_basin_volumes_Å3": {"Ti": 11.2, "Mn": 17.3, "Al": 13.2}}, "structure": {"cell": {"a": 3.155, "c": 8.796}, "sites": [["Ti", "2g", 0, 0, 0.1736], ["Mn", "1c", 0.5, 0.5, 0], ["Mn", "2h", 0.5, 0.5, 0.3333], ["Al", "1b", 0, 0, 0.5]], "relaxed_in": "r²SCAN", "starting_structure": "a calculated one from the Alexandria database"}, "ground_state": {"method": "r²SCAN", "program": "our DFT code", "energy_above_hull_meV_per_atom": 46, "magnetic_order": "antiferromagnetic"}, "run_times": {"this_property": ["Our DFT code, r²SCAN single point with Bader charges (12 atoms, 512 k-points, spin-polarised): 44 s on 16 vCPUs (Intel Xeon)."]}}